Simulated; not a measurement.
{"formula": "NiTiO3", "space_group": "R-3", "property": "a calculation that gave no result", "of": "the formation energy and the cohesive energy", "method": {"name": "the RPA on formation and cohesion, starting from the crystal as relaxed in r²SCAN+U (U = 2.4 eV on Ni and 1.4 eV on Ti)", "program": "Our DFT code for the ground state", "in_general": "Exact exchange plus correlation in the random-phase approximation (RPA), on r²SCAN's orbitals, for the relaxed crystal, its elements and most free atoms, without vibrations. It takes metals and magnets. In our tests it missed 41 measured formation enthalpies by 0.05 eV per atom on average, and r²SCAN by 0.07. Twelve light insulators' cohesive energies were 0.1 to 0.4 eV per atom below the measurements in Goldzak et al. (2022). VASP gives the exchange and correlation energies. In a second check, our DFT code repeats them for the crystal and most elements, but no free atom. Our own scripts combine and extrapolate runs with several cutoffs, k-meshes, boxes and frozen cores."}, "notes": ["Its times may leave out other runs that it had begun."], "structure": {"cell": {"a": 5.042, "c": 13.797}, "sites": [["Ni", "6c", 0, 0, 0.1496], ["Ti", "6c", 0, 0, 0.356], ["O", "18f", 0.0157, 0.7015, 0.2533]], "relaxed_in": "r²SCAN+U (U = 2.4 eV on Ni and 1.4 eV on Ti)", "starting_structure": "a measured one from the Crystallography Open Database"}, "notes_on_the_results": {"notes": ["On the k-mesh that its cell needs, one of the RPA's runs could outlast the 20 hours on 32 vCPUs that a run is given here."]}}